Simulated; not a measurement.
{"formula": "Ba3Bi4", "space_group": "Cmcm", "property": "orbital make-up of the electronic states", "method": {"name": "r²SCAN+rVV10, with Löwdin's projections of the states", "program": "our DFT code", "known_error": "In our tests on 61 crystals, our DFT code and VASP agreed within 0.05 eV on a centre and 1 point on a share nine times in ten, but another choice of orbitals often changes a share by 10 to 60% of itself, and typically moves a centre by 0.1 eV, or by 0.3 for an early metal's d and 0.7 for a metal's p."}, "notes": ["Our DFT code projects the states on free atoms' orbitals, made orthogonal by Löwdin's method, and our own script averages over energy, so counts and shares are approximate.", "A shell's centre is the mean energy of the middle 80% of its filled states, over all its element's atoms, and its marks are the means around their 10% and 90% points. Its count includes its share of the bonds, so a formally empty shell has one too.", "Energies are from the Fermi level, and states are counted down to −17 eV. A shell may have gaps between its marks, so its centre is a mean and needn't be a level. Weight in a distant band can pull a mark far out, and the centre too.", "Densities of states are of both spins, and are converged to about 5%, except beside narrow peaks and in dips. Those at the Fermi level are averaged over about 0.1 eV, so beside a steep edge they take in its tail.", "The rest of the states lies in shells that aren't named, such as most elements' outer s, or in no orbital, as between the atoms. Most metals' empty p shells aren't projected on, so their neighbours' counts and shares take in part of that weight.", "The empty d shell of Ba is projected on for the shares, and not for the counts.", "The d shell of Ba is wide enough to take in part of the neighbours' states, so its weight at the Fermi level can be too high.", "These states are calculated without spin–orbit coupling, which would split Ba 5p and Bi 6p."], "structure": {"cell": {"a": 4.95, "b": 12.77, "c": 17.391}, "sites": [["Ba", "4c", 0, 0.049, 0.25], ["Ba", "8f", 0, 0.3241, 0.0965], ["Bi", "4a", 0, 0, 0], ["Bi", "4c", 0, 0.7713, 0.25], ["Bi", "8f", 0, 0.3869, 0.6066]], "relaxed_in": "r²SCAN+rVV10", "starting_structure": "a calculated one from the Alexandria database"}, "values": {"filled_shells": {"Ba 5p": {"electrons_per_atom": 6.0, "centre_eV": -14.12, "lower_mark_eV": -14.3, "upper_mark_eV": -13.8}, "Bi 6s": {"electrons_per_atom": 1.9, "centre_eV": -10.62, "lower_mark_eV": -11.9, "upper_mark_eV": -8.2}, "Bi 6p": {"electrons_per_atom": 4.0, "centre_eV": -2.14, "lower_mark_eV": -4.6, "upper_mark_eV": -0.8}}, "states_at_the_fermi_level_per_eV_per_atom": 0.22, "mean_states_per_eV_per_atom_in_ranges_from_the_fermi_level": {"−1.5 to 0 eV": 0.52, "−0.3 to 0 eV": 0.36, "0 to 0.3 eV": 0.38, "0 to 1.5 eV": 0.52}, "shares_at_the_fermi_level_percent": {"Bi 6p": 60, "Ba 5d": 27, "Bi 6s": 6, "the rest": 7}, "states_at_the_fermi_level_per_eV_per_atom_of_its_element": {"Ba 5d": 0.14, "Bi 6s": 0.021, "Bi 6p": 0.23}}, "ground_state": {"method": "r²SCAN+rVV10", "program": "our DFT code", "energy_above_hull_meV_per_atom": 14, "magnetic_order": "none"}, "notes_on_the_results": {"notes": ["Within 1.5 eV of the Fermi level the density of states, per eV and atom and averaged over about 0.1 eV, is highest (1.20) at the lower end of that range. Within 1.5 eV of the Fermi level it is lowest (0.19) at +0.05 eV.", "The remaining notes are on the crystal's structure and ground state.", "Spin–orbit coupling takes the ground state's density of states at the Fermi level from 0.22 to 0.28 per eV per atom."]}, "run_times": {"this_property": ["Our DFT code, r²SCAN+rVV10 single point with density of states, 2 runs (14 atoms, 192 k-points, 784-point k-mesh for the density of states): 80 to 88 s each on 16 vCPUs (AMD EPYC).", "Of these, the runs added for the analysis of the shells (methods run: r²SCAN+rVV10) used 21 vCPU-minutes.", "Of these, the runs added for the analysis of the Fermi level (methods run: r²SCAN+rVV10) used 23 vCPU-minutes.", "A calculation may also rest on runs that weren't added for it."]}}